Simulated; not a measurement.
{"formula": "YRhPt2Ge2", "space_group": "P-3m1", "property": "relaxed structure and formation energy", "method": {"name": "r²SCAN", "program": "our DFT code", "known_error": "On alloys and other crystals with few anions or none in our tests, it missed measured formation enthalpies by 0.05 eV per atom and volumes by 1.5% on average. Its competing phases and elements may have used any of our builds. Put on one zero, their energies agreed within 0.13 meV per atom in nine of ten, but about one magnetic run in fifty ended in another state."}, "notes": ["A learned potential took the relaxation's first steps, and DFT finished it. No distortion of lower symmetry was looked for, except any that an order of spins or orbitals brings, so the crystal may be unstable against one.", "The values with spin–orbit coupling rest on a further run, with no atom moved. All the others leave it out. In our tests on six compounds, our DFT code and VASP differed by 0.01 eV per atom on average in the coupling's effect on the formation energy.", "The hull is built from a list of measured and predicted phases of these elements, in the same method. Most of those were relaxed by a learned potential and then loosely by DFT, which in a few left the potential's cell as it was.", "In our tests the cohesive energies of 22 transition metals missed by 0.4 eV per atom on average, and a compound carries its elements' errors in proportion.", "The states at the Fermi level are averaged over about 0.1 eV.", "The formation energy is relative to hcp Y (ferromagnetic in r²SCAN, unlike the real metal; the moments lower that metal by about 40 meV per Y atom), fcc Rh, fcc Pt and diamond Ge.", "Our list of phases has no other structure of this formula, so none was compared."], "structure": {"cell": {"a": 4.26, "c": 6.607}, "sites": [["Y", "1a", 0, 0, 0], ["Rh", "1b", 0, 0, 0.5], ["Pt", "2d", "1/3", "2/3", 0.2866], ["Ge", "2d", "1/3", "2/3", 0.6888]], "relaxed_in": "r²SCAN", "before_relaxation": {"source": "a calculated one from the Alexandria database", "space_group": "P-3m1", "cell": {"a": 4.347, "c": 6.417}, "sites": [["Y", "1a", 0, 0, 0], ["Rh", "1b", 0, 0, 0.5], ["Pt", "2d", "1/3", "2/3", 0.2818], ["Ge", "2d", "1/3", "2/3", 0.6949]]}}, "values": {"formation_energy_eV_per_atom": -0.868, "energy_above_hull_meV_per_atom": 57, "cohesive_energy_eV_per_atom": 5.65, "band_gap_eV": 0.0, "states_at_fermi_level_per_eV_per_atom": 0.4, "unenhanced_sommerfeld_coefficient_mJ_per_K2_per_mol_of_atoms": 0.95, "density_g_per_cm3": 11.63, "volume_Å3_per_atom": 17.31, "magnetic_order": "none", "formation_energy_with_spin_orbit_eV_per_atom": -0.851, "band_gap_with_spin_orbit_eV": 0.0, "states_at_fermi_level_with_spin_orbit_per_eV_per_atom": 0.41, "dimensions_of_bonding": 3, "is_polar": false, "nearest_neighbours_Å": {"Pt–Ge": 2.46, "Rh–Ge": 2.76, "Y–Pt": 3.1}, "neighbours": {"Y": "6 Pt at 3.10 Å, 6 Ge at 3.21 Å and 2 Rh at 3.30 Å", "Rh": "6 Ge at 2.76 Å, 6 Pt at 2.83 Å and 2 Y at 3.30 Å", "Pt": "4 Ge (3 at 2.46 and 1 at 2.66 Å), 3 Rh at 2.83 Å and 3 Y at 3.10 Å", "Ge": "4 Pt (3 at 2.46 and 1 at 2.66 Å), 3 Rh at 2.76 Å and 3 Y at 3.21 Å"}, "shortest_distances_of_other_pairs_Å": {"Ge–Ge": 3.5, "Pt–Pt": 3.74}, "lowest_mixture_of_other_formulas": [{"formula": "YPt2Ge", "space_group": "Pnma", "share_of_atoms": 0.578, "formation_energy_eV_per_atom": -1.101, "structure_is_by_analogy": true}, {"formula": "Rh3PtGe4", "space_group": "Pm", "share_of_atoms": 0.267, "formation_energy_eV_per_atom": -0.572, "structure_is_from": "OQMD"}, {"formula": "YRh6Ge4", "space_group": "P-6m2", "share_of_atoms": 0.122, "formation_energy_eV_per_atom": -0.78, "structure_is_by_analogy": true}, {"formula": "YPtGe", "space_group": "Pmmn", "share_of_atoms": 0.033, "formation_energy_eV_per_atom": -1.237, "structure_is_by_analogy": true}], "energy_above_that_mixture_meV_per_atom": 57}, "notes_on_the_results": {"notes": ["No lower state came from starting with parallel or opposed spins."]}, "run_times": {"relaxation_and_ground_state": ["The learned potential PET-MAD, first guess at the structure, which DFT may not use (6 atoms): 13 s on 4 vCPUs (Intel Xeon).", "Our DFT code, r²SCAN single point, 8 runs: from 5 s (6 atoms, 384 k-points, light settings) to 22 s (12 atoms, 192 k-points, spin-polarised, light settings) on 4 vCPUs (AMD EPYC), summing to 84 s.", "Our DFT code, r²SCAN single point, 2 runs (12 atoms, spin-polarised, light settings): 13 s (192 k-points) and 16 s (256 k-points) on 16 vCPUs (AMD EPYC).", "Our DFT code, r²SCAN relaxation (6 atoms, 450 k-points, 6 steps): 14 s on 4 vCPUs (AMD EPYC).", "Our DFT code, r²SCAN relaxation (6 atoms, 972 k-points, 5 steps): 10 s on 16 vCPUs (AMD EPYC).", "Our DFT code, r²SCAN single point with band energies (6 atoms, 450 k-points, bands at 231 k-points): 20 s on 4 vCPUs (AMD EPYC).", "Our DFT code, r²SCAN single point with density of states (6 atoms, 240 k-points, 1,920-point k-mesh for the density of states): 11 s on 4 vCPUs (AMD EPYC).", "Our DFT code, r²SCAN+SOC single point with density of states (6 atoms, 240 k-points, 1,920-point k-mesh for the density of states): 18 s on 16 vCPUs (AMD EPYC).", "Together these used 25 vCPU-minutes."]}}